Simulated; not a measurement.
{"formula": "Li2TlCrF6", "space_group": "C2/c", "property": "magnetic ground state among collinear orders", "method": {"name": "r²SCAN+U (U = 1 eV on Cr)", "program": "dft", "known_error": "On oxides and halides with a U in our tests, it told rightly whether a magnet has a net moment or is an antiferromagnet in 158 of 184, missed measured ordered moments by 0.3 μB on average, and gave an order to 10 of 11 that really have none. Its competing phases and elements may have used any of our builds. Put on one zero, their energies agreed within 0.13 meV per atom in nine of ten, but about one magnetic run in fifty ended in another state."}, "notes": ["The moments are spins alone, and a site's is that within a sphere whose radius is about 0.4 of its atom's shortest bond.", "The values with spin–orbit coupling rest on a further run, with no atom moved and the spins started along c. All the others leave it out.", "In our tests on five chlorides and bromides, the gap in r²SCAN with a U was up to 1.5 eV too narrow. We have tested no fluoride, whose gap may be several eV too narrow.", "With spin–orbit coupling a gap in r²SCAN+U is usually too narrow, so it needn't be nearer the real one than the gap without."], "caution": "Some of these results are doubtful; see the notes after them.", "structure": {"cell": {"a": 8.265, "b": 10.485, "c": 6.005, "beta": 90.48}, "sites": [["Li", "8f", 0.152, 0.1006, 0.1754], ["Tl", "4e", 0, 0.404, 0.25], ["Cr", "4e", 0, 0.8093, 0.25], ["F", "8f", 0.0557, 0.1829, 0.443], ["F", "8f", 0.15, 0.3227, 0.8212], ["F", "8f", 0.1564, 0.0603, 0.8231]], "relaxed_in": "r²SCAN+U (U = 1 eV on Cr)", "starting_structure": "a calculated one from the Alexandria database"}, "values": {"magnetic_order": "ferromagnetic", "kind_of_order_is_decided_in_this_method": false, "net_moment_μB_per_formula_unit": 3.0, "magnetisation_T": 0.27, "site_moments_μB": {"Cr": 2.4}, "with_spin_orbit": {"sizes_of_spin_moments_μB": {"Cr": 2.4}, "net_spin_moment_μB_per_formula_unit": 3.0}, "without_it_on_the_same_k_points": {"sizes_of_spin_moments_μB": {"Cr": 2.4}, "net_spin_moment_μB_per_formula_unit": 3.0}, "list_of_orders": [{"order": "parallel spins", "energy_meV_per_magnetic_atom": 0}, {"order": "spins opposed in none of the Cr–Cr pairs at 5.00 Å and half at 5.24 Å", "energy_meV_per_magnetic_atom": 0.0}, {"order": "spins opposed in all of the Cr–Cr pairs at 5.00 Å and none at 5.24 Å", "energy_meV_per_magnetic_atom": 0.1}, {"order": "spins opposed in none of the Cr–Cr pairs at 5.00 Å and all at 5.24 Å", "energy_meV_per_magnetic_atom": 0.1}]}, "ground_state": {"method": "r²SCAN+U", "program": "dft", "energy_above_hull_meV_per_atom": 28}, "notes_on_the_results": {"notes": ["By their coarse meshes of k-points, the list's energies can be several meV off.", "The lowest orders that were compared lie within 1 meV per magnetic atom of each other, so in this method the crystal would order only below about 10 K, if at all, unless other pairs of spins couple more strongly.", "The magnetic order is undecided, since the lowest states are too close to rank with confidence. One of them has opposed spins and no net moment, and the values are for another.", "This is the lowest state found from 11 collinear starts. The list's distances and energies, per Cr, are from rougher runs with fewer k-points, on the structure relaxed from parallel spins. The gap depends on the order: in r²SCAN+U and on the same k-points, another state, with opposed spins and no net moment, has a gap that is 0.22 eV wider. The list leaves out further states, from +0.1 up."]}}